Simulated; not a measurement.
{"formula": "MnP5O15", "space_group": "P2_1/m", "property": "refractive index and optical absorption", "method": {"name": "r²SCAN+U+rVV10 by independent particles, moved to HSE06's gap, without excitons, local fields, phonons or spin–orbit coupling", "program": "dft", "known_error": "We have no test on magnets, and in our tests on 54 other crystals with direct gaps over 1.2 eV, it missed the refractive index measured below the gap by 3% on average."}, "notes": ["The onsets share the error of HSE06's gap. In our tests on 44 magnetic insulators of 3d metals, HSE06 missed the measured gap, mostly an edge of absorption, by 0.7 eV on average, and was usually too wide.", "Coordinates of k are in the reciprocal axes of the conventional cell.", "The remaining notes are on the crystal's structure and ground state.", "In our tests on oxides, the gap in r²SCAN with a U missed measured ones by 0.5 eV on average, and was about as often too wide as too narrow.", "r²SCAN+U+rVV10 can choose the wrong magnetic order, or give one to a crystal that really has none."], "caution": "Some of these results are doubtful; see the notes after them.", "structure": {"cell": {"a": 4.934, "b": 13.309, "c": 8.734, "beta": 102.53}, "sites": [["Mn", "2a", 0, 0, 0], ["P", "2e", 0.0255, 0.25, 0.4915], ["P", "4f", 0.1521, 0.0705, 0.682], ["P", "4f", 0.5007, 0.1398, 0.9794], ["O", "2e", 0.3158, 0.25, 0.465], ["O", "2e", 0.4463, 0.25, 0.0329], ["O", "2e", 0.8376, 0.25, 0.3312], ["O", "4f", -0.0229, 0.0263, 0.7898], ["O", "4f", 0.038, 0.6599, 0.4034], ["O", "4f", 0.1899, 0.623, -0.0193], ["O", "4f", 0.2837, 0.0064, 0.5859], ["O", "4f", 0.3388, 0.0697, 0.062], ["O", "4f", 0.3891, 0.1397, 0.799]], "relaxed_in": "r²SCAN+U+rVV10 (U = 1.7 eV on Mn)", "starting_structure": "a calculated one from the Alexandria database"}, "values": {"refractive_index_at_long_wavelengths": 1.73, "electronic_permittivity": 3.0, "refractive_index_at_589_nm": 1.82, "refractive_index_at_589_nm_by_polarisation": {"along b": 1.74, "at 32° from c": 1.83, "at 19° from a": 1.89}, "birefringence_at_long_wavelengths": 0.136, "birefringence_at_589_nm": 0.153, "abbe_number": null, "onset_of_direct_absorption_at_1_per_μm_eV": 2.21, "onset_above_band_gap_eV": 0.01, "onset_of_direct_absorption_at_10_per_μm_eV": 3.11, "direct_absorption_at_589_nm_per_μm": 0, "efficiency_of_an_ideal_solar_cell_0.5_μm_thick_by_direct_absorption_percent": 9.7}, "ground_state": {"method": "r²SCAN+U+rVV10", "program": "dft", "energy_above_hull_meV_per_atom": 107, "magnetic_order": "ferromagnetic", "kind_of_order_is_decided_in_this_method": false}, "notes_on_the_results": {"notes": ["Every transition is moved up by 1.33 eV, which makes the least direct gap 2.20 eV, as in HSE06. That is also its band gap, to within 0.02 eV.", "The transition across r²SCAN+U+rVV10's least direct gap, at the zone-boundary point k = (0.5, 0, 0), is forbidden or nearly so: its Kane energy 2|p|²/m is under 0.01 eV. The first transition at that point whose mean Kane energy is 1 eV or more lies 2.89 eV higher.", "Some polarisation reaches 1 per μm at 2.20 eV, and each has done so by 2.59 eV. But they don't all reach it at once until 3.09 eV.", "Up to 9 eV, the mean ε₂, smoothed by 0.1 eV, has 7 peaks, of which the lowest in energy and the most prominent are 0.56 at 3.1 eV, 2.1 at 3.6 eV, 1.7 at 5.1 eV and 1.7 at 5.6 eV.", "The mean index rises by 0.0602 from 656 to 486 nm, for an Abbe number of 13.6, which doesn't count, since the crystal absorbs at or near those wavelengths.", "Sunlight (AM1.5G) offers 10.7 mA/cm² above the band gap of 2.19 eV, of which a film 500 nm thick on a mirror, with no reflection at its front, absorbs 5.6. With only the radiative loss of a perfect absorber with that gap, a film's efficiency would be 9.7%. That is as uncertain as the absorption near the edge.", "The shift exceeds the gap that it corrects, so the strength of the absorption near the edge is uncertain. Where that absorption is strong, the index is uncertain too, even at long wavelengths. In a magnet one shift for all transitions is crude, and those within an ion's own shell, which colour many such crystals, are missing. Local fields would lower the index and the absorption most for light polarised perpendicular to its layers. In our tests on four layered semiconductors, that index less the one within the layers was 0.2 to 0.6 too high, so a large birefringence may be half the real one, and a small one many times too small or of the wrong sign.", "The remaining notes are on the crystal's structure and ground state.", "The crystal's relaxation moved far from the starting structure.", "The magnetic order is undecided, since the lowest states are too close to rank with confidence."]}, "run_times": {"this_property": ["HSE06 single point with band energies (42 atoms, 20 k-points, bands at 7 k-points, spin-polarised): 38 s on 32 vCPUs (AMD EPYC).", "r²SCAN+U+rVV10 single point with independent-particle optics (42 atoms, 80 k-points, 40-point k-mesh for the optics, 266 bands, k·p interpolation between the k-points, spin-polarised): 2.4 min on 16 vCPUs (AMD EPYC).", "r²SCAN+U+rVV10 single point with independent-particle optics (42 atoms, 80 k-points, 1 k-point for the optics, 63 empty bands, spin-polarised): 2.3 min on 16 vCPUs (AMD EPYC).", "Together these used 94 vCPU-minutes."]}}